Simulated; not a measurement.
{"material": "amorphous Mg₀.₉Ta₀.₁O₀.₇N₀.₃ on InGaAs₂", "family": "amorphous insulators on silicon, germanium and other cubic channels", "design": {"channel": "InGaAs2", "host": "Mg", "guest": "Ta", "share": 0.1, "nitrogen": 0.3}, "what": "one periodic stack of amorphous Mg₀.₉Ta₀.₁O₀.₇N₀.₃ and InGaAs₂(001), with two interfaces", "formula": "Ga24In24Mg82Ta9As40N31O70", "method": "A stack is periodic, with two abrupt interfaces on InGaAs₂(001), and has no native oxide, interlayer, hydrogen or fixed charge. Both of the channel's faces end in Ga and In. The insulator has just enough extra anions to take the electrons of the faces' cut bonds. The channel is an unstrained, ordered cell of eight atoms, and not a random alloy. The insulator was melted and quenched between the faces by the learned potential PET-MAD, with every mass set to 25 u, under restraints that keep the channel whole, its back bonds free of anions, the anions apart and the film unpolarised. Then r²SCAN relaxed it for up to about eight steps at one k-point, with the channel's inner planes held, and lined up the two sides by the potentials at their atoms. The insulator's edges are medians over 6 cells of the glass alone, which PET-MAD quenched and r²SCAN relaxed. They are from PBE0 with 1/ε∞ of exact exchange, in one snapshot of PET-MAD's zero-point and 300 K vibrations. The channel's edges are HSE06's at r²SCAN's lattice, with the valence edge raised as spin–orbit coupling raises r²SCAN's. The code is our DFT code, but for the channel's lattice and spin–orbit shift and the glass's ε∞, which are VASP's.", "check_against_measurements": {"summary": "This method failed its check, against internal photoemission from one group on 12 channels and photoemission from seven groups on silicon. Between channels, a change in the insulator's conduction edge over the channel's valence edge was 0.68 eV off (root mean square), where 0.5 was allowed and predicting no change gives 0.70. A change of insulator was 0.69 eV off for electrons, against 0.64, and 0.87 for holes, against 0.92. Without silica, both were about twice as far off as predicting no change. Against internal photoemission, the conduction edges of insulators other than silica lay 0.5 eV too low on silicon, on average, and 0.5 eV too high on germanium. Barriers for holes were 0.7 eV too high on average, and Al₂O₃'s and HfO₂'s on silicon 0.9 to 2.3 eV too high. Nine of the alloy channels weren't compared, SiGe among them. The channel's gap, which the barrier for electrons subtracts, is unchecked, as are the density, the permittivity and the bonds.", "properties": {}}, "caveats": ["The potential feels no long-range field, and it sets where the ions near the interface end up, and so the interface's dipole. Melting eight pairs again in r²SCAN moved their mean barriers by up to 0.7 eV, and the standard errors leave that out.", "A stack has a gap if r²SCAN gives it over 0.3 eV at its one k-point. The others are averaged in, and the mean is unsound if they are the majority.", "By our own rule, a cell is partly crystallised if its cations' strongest Bragg peak is over half a perfect crystal's. Glassy ones have 0.15 to 0.4 of it, and some lie between.", "The hybrid's gaps of these glasses can miss those of real films by about 2 eV either way. Silica's is 9.9 eV against a measured 8.9 (Afanas'ev and Stesmans, 2000)."], "this_stack": {"electron_barrier_ev": 1.404, "hole_barrier_ev": 2.214, "r2scan_gap_at_one_k_point_ev": 1.392}, "mean_of_all_stacks": {"electron_barrier_ev": 1.885, "hole_barrier_ev": 1.733, "percent_with_a_gap": 90.0}, "partly_crystallised": false, "strongest_bragg_peak_of_the_cations": 0.163, "mean_atom_of_the_channel_faces": {"bonds_to_insulator_anions": 1.875, "bonds_to_insulator_cations": 0.438, "bonds_along_the_face": 0.0, "share_with_under_four_bonds": 0.062}, "largest_force_left_ev_angstrom": 0.057, "quench_ps": 14.1, "structure_from_learned_potential": {"lattice_angstrom": [[11.782, 0.0, 0.0], [0.0, 11.782, 0.0], [0.0, 0.0, 34.208]], "sites_fractional": [["Ga", 0.0073, 0.9973, 0.4261], ["In", 0.22, 0.2047, 0.4249], ["Ga", 0.9913, 0.4826, 0.4335], ["In", 0.283, 0.7737, 0.4365], ["Ga", 0.4991, 0.0015, 0.441], ["In", 0.7862, 0.2833, 0.4447], ["Ga", 0.5045, 0.5157, 0.4259], ["In", 0.797, 0.7956, 0.429], ["As", 0.1065, 0.3628, 0.3861], ["As", 0.3936, 0.118, 0.3895], ["As", 0.1282, 0.8681, 0.3884], ["As", 0.3853, 0.6376, 0.3862], ["As", 0.6286, 0.3736, 0.3934], ["As", 0.8802, 0.1334, 0.392], ["As", 0.6233, 0.8867, 0.3918], ["As", 0.8969, 0.6295, 0.3904], ["Ga", 0.9949, 0.2447, 0.3433], ["In", 0.2542, 0.0009, 0.3443], ["Ga", 0.006, 0.7499, 0.3444], ["In", 0.2476, 0.4973, 0.3459], ["Ga", 0.5043, 0.2536, 0.3467], ["In", 0.7522, 0.0066, 0.3454], ["Ga", 0.5076, 0.7585, 0.345], ["In", 0.7535, 0.5027, 0.3465], ["As", 0.1151, 0.125, 0.3014], ["As", 0.385, 0.375, 0.3014], ["As", 0.1151, 0.625, 0.3014], ["As", 0.385, 0.875, 0.3014], ["As", 0.6151, 0.125, 0.3014], ["As", 0.885, 0.375, 0.3014], ["As", 0.6151, 0.625, 0.3014], ["As", 0.885, 0.875, 0.3014], ["Ga", 0.0, 0.0, 0.2583], ["In", 0.25, 0.25, 0.2583], ["Ga", 0.0, 0.5, 0.2583], ["In", 0.25, 0.75, 0.2583], ["Ga", 0.5, 0.0, 0.2583], ["In", 0.75, 0.25, 0.2583], ["Ga", 0.5, 0.5, 0.2583], ["In", 0.75, 0.75, 0.2583], ["As", 0.1151, 0.375, 0.2153], ["As", 0.385, 0.125, 0.2153], ["As", 0.1151, 0.875, 0.2153], ["As", 0.385, 0.625, 0.2153], ["As", 0.6151, 0.375, 0.2153], ["As", 0.885, 0.125, 0.2153], ["As", 0.6151, 0.875, 0.2153], ["As", 0.885, 0.625, 0.2153], ["Ga", 0.0, 0.25, 0.1722], ["In", 0.25, 0.0, 0.1722], ["Ga", 0.0, 0.75, 0.1722], ["In", 0.25, 0.5, 0.1722], ["Ga", 0.5, 0.25, 0.1722], ["In", 0.75, 0.0, 0.1722], ["Ga", 0.5, 0.75, 0.1722], ["In", 0.75, 0.5, 0.1722], ["As", 0.1151, 0.125, 0.1292], ["As", 0.385, 0.375, 0.1292], ["As", 0.1151, 0.625, 0.1292], ["As", 0.385, 0.875, 0.1292], ["As", 0.6151, 0.125, 0.1292], ["As", 0.885, 0.375, 0.1292], ["As", 0.6151, 0.625, 0.1292], ["As", 0.885, 0.875, 0.1292], ["Ga", 0.9992, 0.0006, 0.0855], ["In", 0.2498, 0.2486, 0.084], ["Ga", 0.0072, 0.4919, 0.0874], ["In", 0.2559, 0.7416, 0.0837], ["Ga", 0.4936, 0.0026, 0.0858], ["In", 0.7496, 0.2543, 0.0845], ["Ga", 0.4985, 0.5032, 0.0859], ["In", 0.7458, 0.7554, 0.0861], ["As", 0.1307, 0.3912, 0.04], ["As", 0.3697, 0.1079, 0.0395], ["As", 0.1096, 0.8668, 0.0409], ["As", 0.3961, 0.6209, 0.0386], ["As", 0.6061, 0.377, 0.0415], ["As", 0.8871, 0.1284, 0.0403], ["As", 0.6154, 0.8881, 0.043], ["As", 0.8714, 0.6039, 0.0472], ["Ga", 0.0274, 0.2459, 0.0038], ["In", 0.2733, 0.9394, 0.992], ["Ga", 0.982, 0.7274, 0.0081], ["In", 0.2936, 0.4797, 0.9877], ["Ga", 0.4822, 0.2471, 0.9995], ["In", 0.7116, 0.0434, 0.9987], ["Ga", 0.514, 0.7616, 0.9962], ["In", 0.709, 0.5338, 0.9982], ["Mg", 0.4728, 0.3559, 0.9163], ["N", 0.509, 0.0815, 0.6697], ["O", 0.3895, 0.4222, 0.4439], ["O", 0.5336, 0.3411, 0.5295], ["O", 0.7972, 0.3957, 0.8485], ["N", 0.5861, 0.0544, 0.7688], ["Mg", 0.9738, 0.8709, 0.6782], ["Mg", 0.251, 0.4028, 0.5725], ["Mg", 0.7776, 0.7742, 0.9453], ["N", 0.0777, 0.7823, 0.857], ["O", 0.1741, 0.2438, 0.7002], ["N", 0.393, 0.7979, 0.6406], ["O", 0.9642, 0.9688, 0.8958], ["O", 0.2159, 0.6659, 0.7255], ["N", 0.1728, 0.052, 0.8546], ["O", 0.7877, 0.1565, 0.9129], ["O", 0.7491, 0.3184, 0.7716], ["O", 0.2862, 0.8497, 0.8873], ["Mg", 0.927, 0.0525, 0.5299], ["Mg", 0.3986, 0.9467, 0.6761], ["O", 0.233, 0.2786, 0.8851], ["Mg", 0.9584, 0.1356, 0.9148], ["Mg", 0.8737, 0.5772, 0.5471], ["Mg", 0.5243, 0.1235, 0.9241], ["Mg", 0.2073, 0.835, 0.7377], ["O", 0.2607, 0.0277, 0.5333], ["N", 0.6077, 0.1748, 0.9724], ["Ta", 0.7745, 0.3297, 0.7139], ["N", 0.3376, 0.2683, 0.5996], ["O", 0.7136, 0.5185, 0.5341], ["O", 0.5013, 0.8863, 0.7183], ["O", 0.0217, 0.1943, 0.5284], ["O", 0.8448, 0.4023, 0.9423], ["Mg", 0.1599, 0.0689, 0.713], ["N", 0.2154, 0.7038, 0.585], ["O", 0.4272, 0.8622, 0.4565], ["Mg", 0.9724, 0.9068, 0.9518], ["Mg", 0.2589, 0.5187, 0.6892], ["O", 0.9679, 0.2563, 0.8742], ["Mg", 0.3326, 0.1452, 0.8703], ["Mg", 0.7826, 0.2235, 0.6129], ["Mg", 0.4664, 0.9071, 0.778], ["Mg", 0.0109, 0.3533, 0.5017], ["O", 0.7583, 0.824, 0.8878], ["Mg", 0.4104, 0.9307, 0.9156], ["N", 0.7336, 0.6183, 0.7741], ["O", 0.9888, 0.664, 0.519], ["Mg", 0.0506, 0.8048, 0.4931], ["Ta", 0.1333, 0.928, 0.8863], ["O", 0.0976, 0.4199, 0.5484], ["Mg", 0.7326, 0.1537, 0.7764], ["O", 0.0684, 0.2512, 0.6275], ["Mg", 0.071, 0.6272, 0.9289], ["Mg", 0.503, 0.5048, 0.5271], ["Mg", 0.2381, 0.4498, 0.8939], ["O", 0.5514, 0.5831, 0.4738], ["N", 0.6643, 0.4451, 0.7046], ["Ta", 0.5845, 0.6545, 0.7891], ["Mg", 0.2143, 0.8513, 0.6412], ["Mg", 0.7261, 0.5669, 0.4798], ["O", 0.8497, 0.341, 0.5769], ["Mg", 0.7196, 0.4569, 0.8021], ["Mg", 0.2429, 0.0348, 0.7968], ["N", 0.0594, 0.5075, 0.8806], ["O", 0.23, 0.4437, 0.746], ["O", 0.7782, 0.9837, 0.5397], ["O", 0.9615, 0.5821, 0.5994], ["N", 0.5211, 0.0749, 0.4884], ["N", 0.6394, 0.6778, 0.9682], ["Mg", 0.0124, 0.294, 0.5758], ["O", 0.8547, 0.8361, 0.6416], ["Mg", 0.8526, 0.4533, 0.6189], ["N", 0.954, 0.7335, 0.9555], ["Mg", 0.6062, 0.5232, 0.6502], ["N", 0.3981, 0.8342, 0.9657], ["O", 0.464, 0.6241, 0.7489], ["O", 0.7242, 0.7427, 0.4828], ["Mg", 0.0293, 0.0837, 0.6308], ["O", 0.3181, 0.5033, 0.5246], ["O", 0.0598, 0.3047, 0.8022], ["O", 0.6451, 0.1737, 0.5819], ["O", 0.8694, 0.0835, 0.7555], ["Mg", 0.7161, 0.927, 0.8007], ["Mg", 0.552, 0.254, 0.6745], ["N", 0.4254, 0.5633, 0.6678], ["Ta", 0.0987, 0.6199, 0.8394], ["Mg", 0.27, 0.7958, 0.8326], ["O", 0.8546, 0.34, 0.6605], ["Mg", 0.1582, 0.9347, 0.5625], ["O", 0.6173, 0.4377, 0.9254], ["O", 0.4622, 0.8064, 0.5321], ["O", 0.31, 0.1335, 0.7499], ["Mg", 0.2964, 0.5906, 0.7695], ["O", 0.2552, 0.4936, 0.6245], ["Mg", 0.9038, 0.8406, 0.8578], ["Mg", 0.8254, 0.8306, 0.5224], ["O", 0.736, 0.5651, 0.6204], ["Mg", 0.4547, 0.2328, 0.4932], ["Mg", 0.7381, 0.6039, 0.7146], ["Ta", 0.0568, 0.6607, 0.7036], ["O", 0.8035, 0.9403, 0.9583], ["O", 0.3591, 0.0878, 0.9247], ["O", 0.5616, 0.3632, 0.6299], ["Mg", 0.6647, 0.0974, 0.5246], ["Mg", 0.3243, 0.7106, 0.536], ["Mg", 0.7299, 0.278, 0.9485], ["Mg", 0.2456, 0.2174, 0.9409], ["Mg", 0.1146, 0.5876, 0.6213], ["N", 0.262, 0.6229, 0.8271], ["O", 0.8677, 0.8519, 0.801], ["O", 0.9305, 0.8883, 0.4589], ["O", 0.2423, 0.9331, 0.6935], ["Mg", 0.9674, 0.9496, 0.7666], ["O", 0.0322, 0.8117, 0.7353], ["N", 0.0654, 0.2267, 0.9528], ["O", 0.3982, 0.4518, 0.879], ["Mg", 0.5549, 0.591, 0.9266], ["O", 0.4089, 0.315, 0.7831], ["Mg", 0.6983, 0.8325, 0.6615], ["Mg", 0.4203, 0.5936, 0.8542], ["N", 0.5567, 0.5268, 0.8221], ["N", 0.3762, 0.3258, 0.9661], ["Mg", 0.2263, 0.2443, 0.6439], ["N", 0.2344, 0.5755, 0.9392], ["Mg", 0.9956, 0.1915, 0.7647], ["Ta", 0.2697, 0.4167, 0.479], ["Mg", 0.5619, 0.0817, 0.846], ["Mg", 0.4962, 0.4781, 0.7179], ["Mg", 0.1267, 0.5758, 0.5179], ["Mg", 0.7477, 0.9924, 0.9049], ["O", 0.8013, 0.7281, 0.5669], ["N", 0.0059, 0.8972, 0.5429], ["O", 0.1797, 0.0075, 0.6136], ["O", 0.7531, 0.2203, 0.4996], ["Mg", 0.7197, 0.3451, 0.5366], ["N", 0.5775, 0.8095, 0.812], ["O", 0.506, 0.2289, 0.8751], ["Mg", 0.8465, 0.6868, 0.6217], ["O", 0.6405, 0.6907, 0.6809], ["O", 0.8981, 0.643, 0.7123], ["Mg", 0.3134, 0.0961, 0.5844], ["Mg", 0.4501, 0.1536, 0.7795], ["Mg", 0.3279, 0.7182, 0.9269], ["N", 0.8736, 0.4315, 0.4681], ["Ta", 0.6033, 0.0278, 0.7124], ["Mg", 0.1138, 0.2215, 0.8495], ["Mg", 0.8479, 0.0767, 0.6928], ["Mg", 0.7592, 0.4567, 0.8985], ["O", 0.4773, 0.7006, 0.8939], ["Mg", 0.482, 0.7197, 0.6937], ["N", 0.4829, 0.6176, 0.5808], ["Mg", 0.5718, 0.0509, 0.6131], ["Mg", 0.8, 0.939, 0.5974], ["O", 0.6396, 0.8989, 0.6133], ["Mg", 0.0597, 0.4277, 0.7621], ["Mg", 0.8932, 0.6951, 0.774], ["N", 0.2713, 0.2567, 0.4864], ["O", 0.0996, 0.052, 0.7667], ["Mg", 0.5473, 0.7605, 0.4843], ["O", 0.4494, 0.0064, 0.579], ["O", 0.9499, 0.3294, 0.73], ["O", 0.2102, 0.7309, 0.4915], ["N", 0.0118, 0.57, 0.7953], ["Mg", 0.8029, 0.2225, 0.8602], ["Mg", 0.1637, 0.1304, 0.5055], ["N", 0.0779, 0.7396, 0.6574], ["O", 0.7377, 0.9473, 0.7008], ["O", 0.862, 0.0827, 0.6237], ["O", 0.567, 0.979, 0.8944], ["Mg", 0.9963, 0.3625, 0.9208], ["O", 0.0096, 0.0317, 0.6854], ["N", 0.1223, 0.4737, 0.4674], ["O", 0.0863, 0.5062, 0.6822], ["Mg", 0.9651, 0.4036, 0.8385], ["Mg", 0.4176, 0.9691, 0.5216], ["Mg", 0.6622, 0.6315, 0.5744], ["Mg", 0.4694, 0.3703, 0.8349], ["Mg", 0.0239, 0.7423, 0.5704], ["Mg", 0.0213, 0.3336, 0.6775], ["O", 0.1119, 0.084, 0.4533], ["Ta", 0.3028, 0.2954, 0.7368], ["N", 0.7018, 0.1865, 0.7033], ["O", 0.1404, 0.9462, 0.9431], ["O", 0.7281, 0.0884, 0.8329], ["Mg", 0.5954, 0.811, 0.872], ["O", 0.2982, 0.8752, 0.784], ["Mg", 0.496, 0.8459, 0.5888], ["O", 0.4041, 0.0667, 0.8246], ["Mg", 0.4021, 0.4025, 0.6381], ["Mg", 0.5125, 0.2782, 0.5828], ["N", 0.402, 0.3349, 0.6971], ["Ta", 0.3668, 0.6475, 0.6188]]}, "structure_after_r2scan": {"lattice_angstrom": [[11.782, 0.0, 0.0], [0.0, 11.782, 0.0], [0.0, 0.0, 34.208]], "sites_fractional": [["Ga", 0.003, 0.9973, 0.4264], ["In", 0.2178, 0.2069, 0.4253], ["Ga", 0.9861, 0.483, 0.4336], ["In", 0.2775, 0.7737, 0.436], ["Ga", 0.4919, 0.0022, 0.4408], ["In", 0.7784, 0.2861, 0.4447], ["Ga", 0.4976, 0.5175, 0.426], ["In", 0.793, 0.7936, 0.4276], ["As", 0.1041, 0.3635, 0.386], ["As", 0.3911, 0.1209, 0.3892], ["As", 0.1249, 0.8697, 0.3878], ["As", 0.3829, 0.6403, 0.3854], ["As", 0.6229, 0.3754, 0.3934], ["As", 0.878, 0.136, 0.3926], ["As", 0.6207, 0.8876, 0.3914], ["As", 0.8963, 0.6295, 0.3897], ["Ga", 0.9943, 0.2441, 0.3434], ["In", 0.2539, 0.001, 0.3444], ["Ga", 0.0055, 0.7503, 0.3441], ["In", 0.2472, 0.497, 0.3465], ["Ga", 0.503, 0.2539, 0.3465], ["In", 0.7527, 0.0073, 0.3458], ["Ga", 0.5083, 0.7593, 0.345], ["In", 0.7525, 0.5023, 0.3469], ["As", 0.1151, 0.125, 0.3014], ["As", 0.385, 0.375, 0.3014], ["As", 0.1151, 0.625, 0.3014], ["As", 0.385, 0.875, 0.3014], ["As", 0.6151, 0.125, 0.3014], ["As", 0.885, 0.375, 0.3014], ["As", 0.6151, 0.625, 0.3014], ["As", 0.885, 0.875, 0.3014], ["Ga", 0.0, 0.0, 0.2583], ["In", 0.25, 0.25, 0.2583], ["Ga", 0.0, 0.5, 0.2583], ["In", 0.25, 0.75, 0.2583], ["Ga", 0.5, 0.0, 0.2583], ["In", 0.75, 0.25, 0.2583], ["Ga", 0.5, 0.5, 0.2583], ["In", 0.75, 0.75, 0.2583], ["As", 0.1151, 0.375, 0.2153], ["As", 0.385, 0.125, 0.2153], ["As", 0.1151, 0.875, 0.2153], ["As", 0.385, 0.625, 0.2153], ["As", 0.6151, 0.375, 0.2153], ["As", 0.885, 0.125, 0.2153], ["As", 0.6151, 0.875, 0.2153], ["As", 0.885, 0.625, 0.2153], ["Ga", 0.0, 0.25, 0.1722], ["In", 0.25, 0.0, 0.1722], ["Ga", 0.0, 0.75, 0.1722], ["In", 0.25, 0.5, 0.1722], ["Ga", 0.5, 0.25, 0.1722], ["In", 0.75, 0.0, 0.1722], ["Ga", 0.5, 0.75, 0.1722], ["In", 0.75, 0.5, 0.1722], ["As", 0.1151, 0.125, 0.1292], ["As", 0.385, 0.375, 0.1292], ["As", 0.1151, 0.625, 0.1292], ["As", 0.385, 0.875, 0.1292], ["As", 0.6151, 0.125, 0.1292], ["As", 0.885, 0.375, 0.1292], ["As", 0.6151, 0.625, 0.1292], ["As", 0.885, 0.875, 0.1292], ["Ga", 0.9977, 0.001, 0.0854], ["In", 0.2489, 0.249, 0.0843], ["Ga", 0.0049, 0.4939, 0.0874], ["In", 0.2541, 0.743, 0.0836], ["Ga", 0.493, 0.0024, 0.0855], ["In", 0.747, 0.2561, 0.0843], ["Ga", 0.4991, 0.5033, 0.0851], ["In", 0.7454, 0.7554, 0.0856], ["As", 0.1274, 0.3909, 0.0406], ["As", 0.3667, 0.1078, 0.0399], ["As", 0.1069, 0.8672, 0.0405], ["As", 0.3931, 0.6216, 0.0386], ["As", 0.6062, 0.3786, 0.0401], ["As", 0.8824, 0.127, 0.0404], ["As", 0.6126, 0.8861, 0.0424], ["As", 0.8687, 0.6024, 0.0466], ["Ga", 0.0205, 0.2474, 0.0049], ["In", 0.2687, 0.9418, 0.9917], ["Ga", 0.9782, 0.728, 0.0079], ["In", 0.2853, 0.4803, 0.9879], ["Ga", 0.475, 0.2493, 0.0003], ["In", 0.7039, 0.0458, 0.9985], ["Ga", 0.5101, 0.7592, 0.9956], ["In", 0.7189, 0.5272, 0.9936], ["Mg", 0.4581, 0.3534, 0.9161], ["N", 0.498, 0.0819, 0.6701], ["O", 0.3788, 0.4265, 0.4424], ["O", 0.523, 0.3444, 0.5305], ["O", 0.7856, 0.3987, 0.8498], ["N", 0.5729, 0.0563, 0.7698], ["Mg", 0.9621, 0.875, 0.6775], ["Mg", 0.2409, 0.4015, 0.5729], ["Mg", 0.7677, 0.7755, 0.9454], ["N", 0.0659, 0.7836, 0.8576], ["O", 0.1644, 0.2435, 0.6997], ["N", 0.3785, 0.7983, 0.6411], ["O", 0.9529, 0.9712, 0.8959], ["O", 0.2019, 0.6676, 0.7256], ["N", 0.1601, 0.053, 0.8548], ["O", 0.777, 0.1614, 0.9139], ["O", 0.7406, 0.3191, 0.7726], ["O", 0.2743, 0.8496, 0.8875], ["Mg", 0.9166, 0.0541, 0.5418], ["Mg", 0.3834, 0.9481, 0.6759], ["O", 0.2225, 0.2784, 0.8862], ["Mg", 0.9465, 0.1388, 0.9162], ["Mg", 0.8633, 0.5806, 0.5479], ["Mg", 0.511, 0.1223, 0.925], ["Mg", 0.1947, 0.8374, 0.7374], ["O", 0.2512, 0.0298, 0.5325], ["N", 0.5969, 0.1741, 0.9724], ["Ta", 0.7637, 0.329, 0.7143], ["N", 0.3274, 0.2673, 0.5999], ["O", 0.7021, 0.5248, 0.5346], ["O", 0.4852, 0.8881, 0.7193], ["O", 0.0118, 0.1965, 0.528], ["O", 0.8266, 0.4152, 0.9449], ["Mg", 0.1438, 0.071, 0.7126], ["N", 0.2054, 0.7011, 0.5845], ["O", 0.423, 0.8615, 0.4546], ["Mg", 0.9619, 0.9096, 0.9523], ["Mg", 0.246, 0.5201, 0.6895], ["O", 0.956, 0.2604, 0.8756], ["Mg", 0.3202, 0.1436, 0.8709], ["Mg", 0.7797, 0.2134, 0.6069], ["Mg", 0.4524, 0.9095, 0.7795], ["Mg", 0.0021, 0.3545, 0.5017], ["O", 0.7476, 0.8241, 0.8878], ["Mg", 0.3999, 0.9293, 0.9155], ["N", 0.7194, 0.6177, 0.7741], ["O", 0.9797, 0.6622, 0.5187], ["Mg", 0.0461, 0.8023, 0.4923], ["Ta", 0.1219, 0.93, 0.8867], ["O", 0.0884, 0.4202, 0.5491], ["Mg", 0.7175, 0.1553, 0.7784], ["O", 0.0573, 0.2523, 0.6274], ["Mg", 0.0624, 0.6293, 0.9294], ["Mg", 0.4974, 0.5089, 0.5287], ["Mg", 0.2256, 0.4501, 0.8945], ["O", 0.5442, 0.5831, 0.4739], ["N", 0.6531, 0.4432, 0.7046], ["Ta", 0.5712, 0.6545, 0.7895], ["Mg", 0.2016, 0.8505, 0.6403], ["Mg", 0.7201, 0.5668, 0.4793], ["O", 0.8369, 0.3441, 0.5759], ["Mg", 0.7075, 0.4575, 0.8027], ["Mg", 0.2294, 0.035, 0.797], ["N", 0.0466, 0.509, 0.8818], ["O", 0.2176, 0.4438, 0.7459], ["O", 0.7653, 0.9774, 0.5359], ["O", 0.95, 0.5796, 0.5994], ["N", 0.5108, 0.0749, 0.4884], ["N", 0.6351, 0.6732, 0.9674], ["Mg", 0.0007, 0.2942, 0.5755], ["O", 0.8417, 0.8402, 0.6417], ["Mg", 0.837, 0.4512, 0.6194], ["N", 0.9453, 0.7362, 0.9554], ["Mg", 0.5921, 0.526, 0.6496], ["N", 0.3925, 0.834, 0.9657], ["O", 0.4496, 0.6232, 0.7497], ["O", 0.7201, 0.7409, 0.4812], ["Mg", 0.0193, 0.0846, 0.6285], ["O", 0.3104, 0.5044, 0.5252], ["O", 0.0489, 0.3053, 0.8035], ["O", 0.6339, 0.1707, 0.5824], ["O", 0.8574, 0.08, 0.7614], ["Mg", 0.7051, 0.9264, 0.8014], ["Mg", 0.5433, 0.2552, 0.6748], ["N", 0.4122, 0.5636, 0.6681], ["Ta", 0.0861, 0.6208, 0.8403], ["Mg", 0.2571, 0.7962, 0.8328], ["O", 0.8437, 0.3355, 0.6607], ["Mg", 0.1497, 0.9356, 0.5614], ["O", 0.6034, 0.4332, 0.925], ["O", 0.4525, 0.8053, 0.5309], ["O", 0.2974, 0.1338, 0.7505], ["Mg", 0.2822, 0.5906, 0.7697], ["O", 0.2443, 0.4939, 0.6246], ["Mg", 0.8927, 0.8403, 0.8585], ["Mg", 0.825, 0.8312, 0.519], ["O", 0.7261, 0.5699, 0.6214], ["Mg", 0.4478, 0.2335, 0.4939], ["Mg", 0.7257, 0.6029, 0.7145], ["Ta", 0.0439, 0.6627, 0.7029], ["O", 0.7931, 0.943, 0.9576], ["O", 0.3466, 0.0859, 0.9254], ["O", 0.5483, 0.3657, 0.6302], ["Mg", 0.6572, 0.0959, 0.5226], ["Mg", 0.3159, 0.7075, 0.5354], ["Mg", 0.712, 0.2829, 0.9483], ["Mg", 0.2348, 0.2186, 0.942], ["Mg", 0.1028, 0.5852, 0.621], ["N", 0.2489, 0.623, 0.8275], ["O", 0.8555, 0.8484, 0.8019], ["O", 0.9284, 0.8815, 0.4566], ["O", 0.2253, 0.9357, 0.6929], ["Mg", 0.9588, 0.9447, 0.7699], ["O", 0.02, 0.8158, 0.7344], ["N", 0.0533, 0.2317, 0.9534], ["O", 0.3851, 0.4517, 0.8793], ["Mg", 0.5395, 0.5869, 0.9285], ["O", 0.3945, 0.3151, 0.7843], ["Mg", 0.6867, 0.8328, 0.662], ["Mg", 0.4077, 0.594, 0.8549], ["N", 0.5454, 0.5277, 0.823], ["N", 0.3665, 0.3249, 0.9667], ["Mg", 0.2139, 0.2392, 0.643], ["N", 0.2254, 0.5764, 0.9394], ["Mg", 0.9838, 0.1912, 0.7673], ["Ta", 0.2636, 0.419, 0.4792], ["Mg", 0.549, 0.0809, 0.8467], ["Mg", 0.4851, 0.4791, 0.7178], ["Mg", 0.1177, 0.5737, 0.5191], ["Mg", 0.737, 0.9949, 0.9044], ["O", 0.7952, 0.7366, 0.5676], ["N", 0.9994, 0.8944, 0.5416], ["O", 0.17, 0.0086, 0.6131], ["O", 0.733, 0.2282, 0.4988], ["Mg", 0.7064, 0.3506, 0.5362], ["N", 0.565, 0.8095, 0.8125], ["O", 0.4923, 0.2269, 0.8754], ["Mg", 0.8424, 0.6883, 0.6228], ["O", 0.6264, 0.693, 0.6828], ["O", 0.8866, 0.6418, 0.7134], ["Mg", 0.3034, 0.0968, 0.5835], ["Mg", 0.4359, 0.1544, 0.7806], ["Mg", 0.3181, 0.7187, 0.9276], ["N", 0.8655, 0.4338, 0.4676], ["Ta", 0.5877, 0.0268, 0.7132], ["Mg", 0.102, 0.223, 0.8513], ["Mg", 0.8349, 0.0746, 0.7042], ["Mg", 0.7434, 0.4638, 0.8984], ["O", 0.4666, 0.6986, 0.8949], ["Mg", 0.4674, 0.7208, 0.6941], ["N", 0.4757, 0.6214, 0.582], ["Mg", 0.559, 0.0485, 0.613], ["Mg", 0.7855, 0.9207, 0.5922], ["O", 0.6271, 0.8962, 0.6133], ["Mg", 0.0474, 0.4272, 0.7628], ["Mg", 0.8786, 0.6914, 0.7747], ["N", 0.2655, 0.2589, 0.4865], ["O", 0.0866, 0.0516, 0.7664], ["Mg", 0.5419, 0.761, 0.4835], ["O", 0.4365, 0.0033, 0.5792], ["O", 0.9399, 0.3255, 0.7306], ["O", 0.2041, 0.7289, 0.4907], ["N", 0.9981, 0.5688, 0.7968], ["Mg", 0.7923, 0.2249, 0.861], ["Mg", 0.1523, 0.1322, 0.5049], ["N", 0.0629, 0.7404, 0.6563], ["O", 0.7238, 0.9472, 0.7023], ["O", 0.8773, 0.0811, 0.5998], ["O", 0.5557, 0.9782, 0.8948], ["Mg", 0.9804, 0.3684, 0.9225], ["O", 0.9867, 0.0394, 0.6834], ["N", 0.1152, 0.4731, 0.468], ["O", 0.0743, 0.5079, 0.6822], ["Mg", 0.9538, 0.4061, 0.8395], ["Mg", 0.4077, 0.969, 0.5215], ["Mg", 0.6543, 0.6397, 0.5754], ["Mg", 0.4558, 0.3714, 0.8352], ["Mg", 0.0178, 0.7425, 0.5697], ["Mg", 0.0111, 0.3323, 0.6776], ["O", 0.1099, 0.0848, 0.4519], ["Ta", 0.2911, 0.2954, 0.7368], ["N", 0.6917, 0.1846, 0.7055], ["O", 0.1296, 0.9498, 0.9434], ["O", 0.7158, 0.0889, 0.8349], ["Mg", 0.5845, 0.8092, 0.8728], ["O", 0.2839, 0.8751, 0.7842], ["Mg", 0.4828, 0.8437, 0.5887], ["O", 0.3911, 0.0635, 0.825], ["Mg", 0.3887, 0.4008, 0.6392], ["Mg", 0.5027, 0.2788, 0.5836], ["N", 0.3937, 0.334, 0.6984], ["Ta", 0.3559, 0.6478, 0.619]]}, "definitions": "The barrier for holes is the channel's valence edge less the insulator's, and that for electrons is the insulator's conduction edge less the channel's. By our own rule, the glass's valence edge passes over one filled level for every 20 anions, which in oxides usually puts it 0.2 to 0.7 eV under the highest, and with nitrogen can put it further. Its conduction edge passes over up to as many empty levels that are spread over fewer than ten atoms.", "run_times": ["r²SCAN and HSE06 on the channel's crystal in our DFT code (8 atoms): 279 s on 16 vCPUs (AMD EPYC).", "melt, quench and vibrations of the glass with PET-MAD, 6 runs (140 atoms): 1,659 to 4,506 s each on 4 vCPUs (AMD EPYC, Intel Xeon).", "r²SCAN relaxation of the glass in our DFT code, 6 runs (140 atoms): 149 to 463 s each on 16 vCPUs (AMD EPYC, Intel Xeon).", "levels of the glass in our DFT code, once with HSE06 and twice with dielectric-dependent PBE0, 6 runs (140 atoms): 396 to 1,969 s each on 16 vCPUs (AMD EPYC, Intel Xeon).", "melt and quench of the insulator on the channel with PET-MAD, 10 runs (280 atoms): 936 to 1,945 s each on 16 vCPUs (AMD EPYC, Intel Xeon).", "r²SCAN relaxation of the stack in our DFT code, 10 runs (280 atoms): 390 to 1,287 s each on 16 vCPUs (AMD EPYC, Intel Xeon)."]}